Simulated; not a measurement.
{"formula": "TiNi2Zn", "space_group": "Fm-3m", "property": "optical response and colour of a metal", "method": {"name": "r²SCAN", "program": "dft", "known_error": "In our tests on 21 metals, its reflectance near 633 nm missed the measured one by 4 percentage points in the median, but by 19 to 28 in copper, TiN and AuAl₂, and in an earlier test by 38 in VN."}, "notes": ["The spectrum is that of independent particles, without local fields or spin–orbit coupling. The free electrons' damping isn't calculated, but taken as 0.1 eV. The transitions between bands are smeared by 0.1 eV, and their lifetimes, which would smooth peaks and dips, are left out.", "A reflectance is a flat surface's at normal incidence, and the colour is that of its mirror reflection in daylight. They and ε are means over polarisations. The film is free-standing and has that mean ε, and the sunlight is AM1.5G. The sphere is far smaller than the wavelength, and a value for a range is a mean over photon energy. The dip is the lowest clear local minimum from 390 to 750 nm, and its place is only rough.", "The lowest plasmon is taken as the first energy at which ε₁ rises through zero with an ε₂ under 2, or under 5 if that zero is sharp. The strongest peak of energy loss can lie far higher."], "structure": {"cell": {"a": 5.812}, "sites": [["Ti", "4a", 0, 0, 0], ["Ni", "8c", 0.25, 0.25, 0.25], ["Zn", "4b", 0.5, 0.5, 0.5]], "relaxed_in": "r²SCAN", "starting_structure": "a calculated one from the Open Quantum Materials Database"}, "values": {"unscreened_plasma_energy_of_free_electrons_eV": 4.62, "lowest_plasmon_eV": 6.41, "interband_onset_eV": null, "reflectance_percent": {"450 nm": 47, "550 nm": 58, "633 nm": 51, "650 nm": 50}, "permittivity_at_633_nm": {"ε1": 13, "ε2": 23}, "dip_in_reflectance": {"wavelength_nm": 460, "reflectance_percent": 47}, "interband_ε2": {"0.5 eV": 47, "0.75 eV": 60, "1 eV": 25, "1.25 eV": 9.7, "1.5 eV": 7.8, "2 eV": 24, "3 eV": 26, "5 eV": 6.0}, "colour_CIELAB": {"L*": 79, "a*": -6, "b*": 6, "C*": 9}, "sunlight_absorbed_by_an_opaque_piece_percent": 43, "daylight_through_a_10_nm_film_percent": 17, "absorption_of_a_small_sphere_in_water_um2_per_um3": {"400 to 700 nm": 10, "700 to 1350 nm": 7.4}, "mean_interband_ε2_from_800_to_2500_nm": 30}, "ground_state": {"method": "r²SCAN", "program": "dft", "energy_above_hull_meV_per_atom": 0, "magnetic_order": "none"}, "notes_on_the_results": {"notes": ["The mean ε₁ first rises through zero at 1.43 eV, but with an ε₂ of 8.6 that is too damped to count as a plasmon. The lowest zero that is sharp, or has little loss, is the plasmon at 6.41 eV.", "Up to 8 eV, the mean ε₂ of the transitions between bands has local peaks of 29 at 2.2 eV, 26 at 3.0 eV and 6.2 at 6.8 eV. It is already over 1 at 0.3 eV, the lowest energy that is looked at, so no onset is given. A clear window, in which it stays under 1 just above the plasmon, is looked for only where the plasmon lies under 5 eV.", "Between 0.5 and 5 eV, a small sphere of it in water absorbs with its most prominent peak at 1.38 eV, where its cross-section for each volume is 16 μm² per μm³ and ε is −2.5 + 8.9i. By 5 eV that cross-section has risen further, to 87. The sphere's plasmon needs ε₁ near −3.5 and a small ε₂."]}, "run_times": {"this_property": ["r²SCAN single point with independent-particle optics (4 atoms, 11×11×11 k-mesh, 32 empty bands, k·p interpolation between the k-points): 83 s on 4 vCPUs (AMD EPYC)."]}}